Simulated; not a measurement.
{"formula": "HfCo", "space_group": "Pm-3m", "property": "relaxed structure and ground state", "method": {"name": "BLYP", "program": "dft", "in_general": "The crystal is relaxed with density functional theory in a plane-wave PAW code, using BLYP, a GGA functional, with spin. DFT starts from a learned potential's guess (PET-MAD or PET-OMat) where that lies near the starting structure, and from the starting structure too where the guess goes far. A few collinear magnetic orders are tried wherever a moment survives, and the relaxation keeps the starting symmetry unless such an order lowers it. All this is at 0 K, for perfectly ordered crystals, without zero-point energy, spin–orbit coupling, a Hubbard U or long-range dispersion forces."}, "structure": {"cell": {"a": 3.202}, "sites": [["Hf", "1a", 0, 0, 0], ["Co", "1b", 0.5, 0.5, 0.5]], "relaxed_in": "BLYP", "starting_structure": "a measured one from the Crystallography Open Database", "before_relaxation": {"space_group": "Pm-3m", "cell": {"a": 3.164}, "sites": [["Hf", "1a", 0, 0, 0], ["Co", "1b", 0.5, 0.5, 0.5]]}}, "values": {"volume_Å3_per_atom": 16.42, "density_g_per_cm3": 12.01, "formation_energy_eV_per_atom": -0.411, "band_gap_eV": 0.0, "magnetic_order": "ferromagnetic", "net_spin_moment_μB_per_formula_unit": 0.91, "largest_atomic_spin_moment_μB": 1.03}, "measured": ["Measured at an unlisted temperature: a = 3.164 Å (Journal of the Less-Common Metals 64, 277, 1979; COD 1525530). The relaxed volume is 3.6% larger."], "notes_on_the_results": {"notes": ["Relaxed HfCo: space group Pm-3m, 2 atoms in the primitive cell, 16.42 Å³ per atom, 12.01 g/cm³", "Neighbours: Hf has 8 Co at 2.77 Å and 6 Hf at 3.20 Å. Co has 8 Hf at 2.77 Å and 6 Co at 3.20 Å.", "Formation energy: −0.411 eV per atom, from hcp Hf (space group P6_3/mmc) and ferromagnetic hcp Co (space group P6_3/mmc).", "Magnetism: ferromagnetic, with a net moment of 0.91 μB per formula unit (μ₀M = 0.325 T). The moments within atomic spheres, whose radii are about 0.4 of each atom's shortest bond and so grow with it, are Hf −0.04, Co 1.03 μB.", "This is the lowest state found from six collinear starts. On the structure relaxed from parallel spins, rougher runs with fewer k-points give the states these energies in meV per Co, by the share of Co–Co pairs that are opposed: parallel, 0; all at 3.20 Å (0.7 μB on Co), +16.8; half at 3.20 Å (0.6 μB on Co), +23; 2/3 at 3.20 Å (0.7 μB on Co), +28. With each relaxed and with the full k-points, the best other state lies 18.0 meV per Co higher. The list leaves out further states, from +31 up.", "Band gap (BLYP): none, so it is a metal. The density of states at the Fermi level, averaged over about 0.1 eV, is 0.70 per eV per atom. Its spin polarisation is 19%, in favour of the majority spin."]}, "run_times": {"this_calculation": ["BLYP single point, 8 runs: from 1 s (2 atoms, 250 k-points, spin-polarised) to 19 s (4 atoms, 1,024 k-points, spin-polarised, light settings) on 4 vCPUs, summing to 46 s.", "BLYP relaxation, 4 runs (spin-polarised): from 8 s (4 atoms, 8×8×8 k-mesh, 4 steps) to 25 s (4 atoms, 3,456 k-points, 4 steps) on 4 vCPUs (AMD EPYC), summing to 64 s.", "BLYP single point with band energies (2 atoms, 6,912 k-points, bands at 231 k-points, spin-polarised): 9 s on 4 vCPUs (AMD EPYC).", "Together these used 7.9 vCPU-minutes."]}}